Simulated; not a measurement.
{"formula": "Sr2HgF6", "space_group": "Immm", "property": "band gap under pressure", "method": {"name": "r²SCAN, from cells of slightly less and more volume with the shape and atoms relaxed, at 0 K", "program": "dft", "known_error": "In our tests of r²SCAN on nine mostly stiff crystals without moments, the gap's dE/d ln V was on average 1.0 eV from the measured one and its dE/dP 7 meV per GPa, though a soft crystal's error per GPa can be many times that."}, "notes": ["The slopes leave out spin–orbit coupling, which can change them.", "The remaining notes are on the crystal's structure and ground state.", "The gap of a halide in r²SCAN is typically 25 to 35% too narrow, by our tests.", "With spin–orbit coupling a gap in r²SCAN is usually too narrow, so it needn't be nearer the real one than the gap without."], "structure": {"cell": {"a": 4.045, "b": 5.708, "c": 12.101}, "sites": [["Sr", "4i", 0, 0, 0.3347], ["Hg", "2a", 0, 0, 0], ["F", "4h", 0, 0.2587, 0.5], ["F", "8l", 0, 0.2456, 0.1634]], "relaxed_in": "r²SCAN", "starting_structure": "a calculated one from the Alexandria database"}, "values": {"gap_slope_with_pressure_meV_per_GPa": 31.9, "gap_slope_with_log_volume_eV": -2.65, "least_direct_gap_slope_with_log_volume_eV": -2.6, "hydrostatic_bulk_modulus_GPa": 83.2}, "ground_state": {"method": "r²SCAN", "program": "dft", "energy_above_hull_meV_per_atom": 7, "band_gap_eV": 3.65, "band_gap_with_spin_orbit_eV": 3.47, "magnetic_order": "none"}, "notes_on_the_results": {"notes": ["With 2% less and more volume (steps of 0.02 in ln V), and the shape and atoms relaxed, the pressure changes by +1.74 and −1.59 GPa, which is a bulk modulus of 83.2 GPa. Each 1% of volume changes a by 0.35%, b by 0.33% and c by 0.32%.", "The r²SCAN gap changes by +52 meV when squeezed and by −54 meV when stretched, so dE/d ln V is −2.65 eV and dE/dP is 31.9 meV per GPa.", "The least direct gap changes by +51 meV when squeezed and by −53 meV when stretched, so its dE/d ln V is −2.60 eV and its dE/dP is 31.2 meV per GPa."]}, "run_times": {"this_property": ["r²SCAN relaxation in a fixed cell, 6 runs (9 atoms, 243 k-points): from 5 s to 18 s (both of those: 1 step) on 16 vCPUs (Intel Xeon), summing to 57 s.", "r²SCAN single point with band energies, 3 runs (9 atoms, 64 k-points): from 9 s (bands at 31 k-points) to 16 s (bands at 59 k-points) on 4 vCPUs (Intel Xeon), summing to 38 s.", "Together these used 18 vCPU-minutes."]}}